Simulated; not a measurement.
{"formula": "CaCuBi2", "space_group": "P4/nmm", "property": "relaxed structure and formation energy", "method": {"name": "r²SCAN+rVV10", "program": "dft"}, "notes": ["A learned potential took the relaxation's first steps, and DFT finished it. No distortion of lower symmetry was looked for, except any that an order of spins or orbitals brings, so the crystal may be unstable against one.", "The values with spin–orbit coupling rest on a further run, with no atom moved. All the others leave it out.", "The hull is built from a list of measured and predicted phases of these elements, in the same method. Most of those were relaxed by a learned potential and then loosely by DFT, which in a few left the potential's cell as it was.", "In our tests the cohesive energies of 22 transition metals missed by 0.4 eV per atom on average, and a compound carries its elements' errors in proportion.", "Without spin–orbit coupling, which lowers free atoms of Tl, Pb, Bi and Po, the cohesive energy is too high.", "The states at the Fermi level are averaged over about 0.1 eV.", "A label such as Bi1 counts that element's sites, in the structure's order.", "The formation energy is relative to fcc Ca, fcc Cu and rhombohedral Bi.", "Our list of phases has no other structure of this formula, so none was compared."], "values": {"formation_energy_eV_per_atom": -0.407, "energy_above_hull_meV_per_atom": 74, "cohesive_energy_eV_per_atom": 3.27, "band_gap_eV": 0.0, "states_at_fermi_level_per_eV_per_atom": 0.39, "unenhanced_sommerfeld_coefficient_mJ_per_K2_per_mol_of_atoms": 0.91, "density_g_per_cm3": 8.57, "volume_Å3_per_atom": 25.27, "magnetic_order": "none", "formation_energy_with_spin_orbit_eV_per_atom": -0.41, "band_gap_with_spin_orbit_eV": 0.0, "states_at_fermi_level_with_spin_orbit_per_eV_per_atom": 0.47, "dimensions_of_bonding": 3, "is_polar": false, "nearest_neighbours_Å": {"Cu–Bi": 2.72, "Bi–Bi": 3.2, "Ca–Cu": 3.24}, "neighbours": {"Ca": "4 Cu at 3.24 Å and 8 Bi (4 at 3.30 and 4 at 3.47 Å) [1 more Bi at 3.82 Å]", "Cu": "4 Bi at 2.72 Å, 4 Cu at 3.20 Å and 4 Ca at 3.24 Å", "Bi1": "4 Bi at 3.20 Å and 4 Ca at 3.47 Å", "Bi2": "4 Cu at 2.72 Å and 4 Ca at 3.30 Å [1 more Ca at 3.82 Å]"}, "lowest_mixture_of_other_formulas": [{"formula": "CaBi2", "space_group": "Cmcm", "share_of_atoms": 0.75, "formation_energy_eV_per_atom": -0.641, "structure_is_from": "the Materials Project"}, {"formula": "Cu", "share_of_atoms": 0.25}], "energy_above_that_mixture_meV_per_atom": 74}, "structure": {"origin_choice": 2, "cell": {"a": 4.523, "c": 9.883}, "sites": [["Ca", "2c", 0.25, 0.25, 0.2341], ["Cu", "2a", 0.75, 0.25, 0], ["Bi", "2b", 0.75, 0.25, 0.5], ["Bi", "2c", 0.25, 0.25, 0.8477]], "relaxed_in": "r²SCAN+rVV10", "before_relaxation": {"source": "a calculated one from the Alexandria database", "space_group": "P4/nmm", "origin_choice": 2, "cell": {"a": 4.596, "c": 9.933}, "sites": [["Ca", "2c", 0.25, 0.25, 0.2312], ["Cu", "2a", 0.75, 0.25, 0], ["Bi", "2b", 0.75, 0.25, 0.5], ["Bi", "2c", 0.25, 0.25, 0.8437]]}}, "notes_on_the_results": {"notes": ["No moments survive from a start with parallel spins."], "on_the_method": {"known_error": "On compounds with a large volume per atom in our tests, it missed measured formation enthalpies by 0.06 eV per atom and volumes by 1.7% on average. Its competing phases and elements may have used any of our builds. Put on one zero, their energies agreed within 0.13 meV per atom in nine of ten, but about one magnetic run in fifty ended in another state."}}, "run_times": {"relaxation_and_ground_state": ["The learned potential PET-MAD, first guess at the structure, which DFT may not use (8 atoms): 18 s on 4 vCPUs (AMD EPYC).", "r²SCAN+rVV10 single point, 4 runs (8 atoms): from 9 s (192 k-points, light settings) to 21 s (432 k-points) on 4 vCPUs (AMD EPYC), summing to 60 s.", "r²SCAN+rVV10 relaxation (8 atoms, 192 k-points, 6 steps): 7 s on 16 vCPUs (AMD EPYC).", "r²SCAN+rVV10 single point with band energies (8 atoms, 216 k-points, bands at 115 k-points): 11 s on 16 vCPUs (AMD EPYC).", "r²SCAN+rVV10 single point with density of states (8 atoms, 147 k-points, 1,176-point k-mesh for the density of states): 8 s on 16 vCPUs (AMD EPYC).", "r²SCAN+rVV10+SOC single point with density of states (8 atoms, 147 k-points, 1,176-point k-mesh for the density of states): 30 s on 16 vCPUs (AMD EPYC).", "Together these used 20 vCPU-minutes."]}}